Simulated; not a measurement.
{"formula": "Cd4ZnS5", "space_group": "R3m", "property": "point defect", "of": {"defect": "F on S's site", "site": ["S", "3a", 0, 0, 0.6484]}, "method": {"name": "r²SCAN supercell at one k-point, searched from several starting structures in PBEsol, corrected for its size, and set against HSE06's band edges", "program": "VASP 6.6.1, with our DFT code for the band edges and the permittivity, and pydefect 0.10.1 for the correction", "known_error": "Twenty donors' levels were 0.15 eV from measured ones on average, but the seven deeper than 0.1 eV were 0.4 off and the worst 1.4; formation energies were 0.5 eV off for Schottky and Frenkel pairs, nearly all in halides, and a like calculation of neutral oxygen vacancies was 0.8 eV off."}, "notes": ["Only the nearest neighbours are listed, so longer bonds may be left out.", "The remaining notes are on the crystal's structure and ground state.", "The gap in r²SCAN is typically 20 to 30% too narrow, by our tests."], "caution": "Some of these results are doubtful; see the notes after them.", "structure": {"cell": {"a": 4.078, "c": 50.371}, "sites": [["Cd", "3a", 0, 0, 0], ["Cd", "3a", 0, 0, 0.1963], ["Cd", "3a", 0, 0, 0.4019], ["Cd", "3a", 0, 0, 0.5981], ["Zn", "3a", 0, 0, 0.7988], ["S", "3a", 0, 0, 0.0503], ["S", "3a", 0, 0, 0.2465], ["S", "3a", 0, 0, 0.4524], ["S", "3a", 0, 0, 0.6484], ["S", "3a", 0, 0, 0.8449]], "relaxed_in": "r²SCAN", "starting_structure": "a calculated one from the Alexandria database"}, "values": {"host_band_gap_eV": 2.2, "stable_charges": [1, -1], "further_charges_may_be_stable": true, "transition_levels": [{"charges": "+1/-1", "above_valence_band_eV": 2.01, "below_conduction_band_eV": 0.19}], "formation_energy_with_fermi_level_at_valence_band_top_eV": {"+1": -0.73, "-1": 3.28}, "formation_energy_with_fermi_level_in_mid_gap_eV": 0.37, "growth_for_these_energies": {"favours_the_defect": "most", "chemical_potentials_from_elements_at_0_K_eV": {"F": -3.74, "S": -1.62}, "in_equilibrium_with": ["the phases into which the crystal would decompose, in its place", "elemental Cd", "solid CdS from the Materials Project", "solid CdF₂ from the Materials Project"]}}, "ground_state": {"method": "r²SCAN", "program": "our DFT code", "energy_above_hull_meV_per_atom": 24, "magnetic_order": "none"}, "notes_on_the_results": {"notes": ["Charges from +1 to −1 were calculated, in a supercell of 70 atoms whose images lie 10.8 Å apart. There, at one mean-value k-point, away from Γ, VASP relaxed 15 defect structures with PBEsol, and then, with r²SCAN, the best at each charge that the defect held. A relaxation stops, often at its first step in the second functional, once it is predicted to gain under 4 meV more in the first or 8 meV in the second, and that gain is counted. One that runs out of steps may have up to 50 meV left. The size correction (after Kumagai and Oba) uses a static permittivity of 8.9 to 9.4 by axis. Of three sites it is on the one that is lowest at a charge of +1, by 0.00 and 0.21 eV in PBEsol. Its other charges were started only there, and on another site its levels may differ. Of the five sites that S has, only three were calculated.", "Aligned by the mean electrostatic potential, HSE06's valence-band top lies 0.39 eV below r²SCAN's, and its conduction-band bottom 0.19 eV above r²SCAN's, whose gap is 1.61 eV with the supercell's settings. Unless it is said below, a deep level stays put while those edges move, so its depth changes by that edge's shift.", "The level (+1/−1) takes more than one electron at once, but there the charge 0 lies 0.01 eV higher with its electron self-trapped (and its self-interaction taken out), so near that a negative U isn't shown.", "At a charge of +1, it has 3 Cd at 2.38 Å, where S had 4 Cd at 2.53 Å (of which 1 Cd is now 3.31 Å away), and lies 0.4 Å off the site. At a charge of −1, it has 2 Cd at 2.17 to 2.21 Å, where S had 4 Cd at 2.53 Å (of which 2 Cd are now 2.82 to 3.03 Å away), and lies 1.3 Å off the site, and 2 Cd atoms have moved 0.7 Å towards the defect's site.", "These energies put the crystal 24 meV per atom above its competing phases of other formulas, which is within the functional's error, so it is taken as level with them, which narrows the chemical potentials' range or fixes them.", "The following capture's numbers are only for information, and aren't settled, since one of its two states is never stable. At a charge of 0 the defect can capture a hole from the valence-band top, which frees 2.01 eV. The atoms then move, by 10.5 amu^½ Å in mass-weighted distance, and give 0.83 eV to phonons, so the emission peaks at 1.18 eV. Of that relaxation, 0.11 eV is the correction for the cell's size, mostly for the ions' polarisation beyond it. The motion and its forces are only those within the cell. By the forces that set off that motion, the phonons' mean energy is 21 meV, and so the Huang–Rhys factor is 41. That makes the band 0.31 eV wide at half its height in the cold, and 0.50 eV at 300 K. The two states' parabolas cross 0.42 eV up, which is the classical barrier to capture without light. Any error in HSE06's gap passes into these energies. This capture is at the level (+1/0), 2.01 eV above the valence-band top and 0.18 eV below the conduction-band bottom. That isn't among the levels above, since the state at a charge of 0 misses being stable by 0.01 eV where it comes nearest. In that state the electron traps itself. 21% of its orbital is on one Cd, with 16% on another Cd, 8% on one F and 20% in all on three S, up to 4.4 Å away. The first Cd's 3 bonds to S, of 2.46 Å, lengthen by between 0.11 and 0.15 Å. The Cd moves 0.76 Å relative to those neighbours. Of the atoms that hold it, two Cd close from 4.41 to 3.27 Å.", "With the Fermi level at the valence-band top, the formation energy is 1.28 eV at a charge of 0. By these runs that charge is never stable.", "F₂ is taken as no richer than at 1000 K and 1 bar, and all else is at 0 K. With the Fermi level less than 0.73 eV above the valence-band top its energy is below zero, so it would form until it had pushed the Fermi level back."]}, "run_times": {"this_property": ["Our DFT code, r²SCAN single point (10 atoms, 49 k-points): 5 s on 4 vCPUs (AMD EPYC 9R45).", "Our DFT code, HSE06 single point (10 atoms, 49 k-points): 45 s on 16 vCPUs (AMD EPYC).", "Our DFT code, r²SCAN single point with band energies (10 atoms, 100 k-points, bands at 4 k-points): 14 s on 4 vCPUs (Intel Xeon 6975P-C).", "Our DFT code, r²SCAN DFPT Γ-point phonons, permittivity and Born charges with their ground state (10 atoms, 100 k-points, further k-points of its own for the field's response): 55 s on 16 vCPUs (AMD EPYC).", "pydefect, finite-size charge corrections, 17 runs: 2 to 4 s each on 4 vCPUs (Intel Xeon), summing to 36 s.", "Its runs, timed or not, include those on the perfect crystal, and any on an element, but not those behind its hull of competing phases."]}}